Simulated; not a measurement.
{"formula": "MgPdCuAu", "space_group": "F-43m", "property": "optical response and colour of a metal", "method": {"name": "r²SCAN", "program": "dft", "known_error": "In our tests on 21 metals, its reflectance near 633 nm missed the measured one by 4 percentage points in the median, but by 19 to 28 in copper, TiN and AuAl₂, and in an earlier test by 38 in VN."}, "notes": ["The spectrum is that of independent particles, without local fields or spin–orbit coupling. The free electrons' damping isn't calculated, but taken as 0.1 eV. The transitions between bands are smeared by 0.1 eV, and their lifetimes, which would smooth peaks and dips, are left out.", "A reflectance is a flat surface's at normal incidence, and the colour is that of its mirror reflection in daylight. They and ε are means over polarisations. The film is free-standing and has that mean ε, and the sunlight is AM1.5G. The sphere is far smaller than the wavelength, and a value for a range is a mean over photon energy.", "r²SCAN puts the filled d bands of Cu and Au too high, so any transitions from them begin too low, in a true metal by some tenths of an eV.", "The lowest plasmon is taken as the first energy at which ε₁ rises through zero with an ε₂ under 2, or under 5 if that zero is sharp."], "structure": {"cell": {"a": 6.213}, "sites": [["Mg", "4a", 0, 0, 0], ["Pd", "4c", 0.25, 0.25, 0.25], ["Cu", "4b", 0.5, 0.5, 0.5], ["Au", "4d", 0.75, 0.75, 0.75]], "relaxed_in": "r²SCAN", "starting_structure": "a calculated one from the Alexandria database"}, "values": {"unscreened_plasma_energy_of_free_electrons_eV": 7.95, "lowest_plasmon_eV": null, "interband_onset_eV": null, "reflectance_percent": {"450 nm": 49, "550 nm": 63, "633 nm": 70, "650 nm": 71}, "permittivity_at_633_nm": {"ε1": -9.8, "ε2": 8.2}, "interband_ε2": {"0.5 eV": 39, "0.75 eV": 9.3, "1 eV": 4.2, "1.25 eV": 2.8, "1.5 eV": 2.7, "2 eV": 7.3, "3 eV": 6.7, "5 eV": 3.9}, "plasmonic_quality_−ε1/ε2_at_633_nm": 1.2, "colour_CIELAB": {"L*": 83, "a*": 1, "b*": 13, "C*": 13}, "sunlight_absorbed_by_an_opaque_piece_percent": 23, "daylight_through_a_10_nm_film_percent": 44, "absorption_of_a_small_sphere_in_water_um2_per_um3": {"400 to 700 nm": 32, "700 to 1350 nm": 2.6}, "mean_interband_ε2_from_800_to_2500_nm": 7.8}, "ground_state": {"method": "r²SCAN", "program": "dft", "energy_above_hull_meV_per_atom": 44, "magnetic_order": "none"}, "notes_on_the_results": {"notes": ["The mean ε₁ first rises through zero at 6.00 eV, but with an ε₂ of 3.7 that is too damped to count as a plasmon. With such a loss a zero counts only if its width is under a fifth of its energy, and this one's width is more than that energy. The mean ε has no plasmon up to 24 eV.", "Up to 8 eV, the mean ε₂ of the transitions between bands has a local peak of 8.3 at 3.5 eV. It is already over 1 at 0.3 eV, the lowest energy that is looked at, so no onset is given.", "The absorption of a small sphere of it in water has no strong, clear peak between 0.5 and 5 eV, but rises to 97 μm² per μm³ by 5 eV. The sphere's plasmon needs ε₁ near −3.5 and a small ε₂."]}, "run_times": {"this_property": ["r²SCAN single point with independent-particle optics (4 atoms, 1,024 k-points, 59 bands, k·p interpolation between the k-points): 28 s on 4 vCPUs (Intel Xeon)."]}}